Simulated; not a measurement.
{"formula": "Ta3SeI3Br4", "space_group": "P3m1", "property": "spin–orbit splittings at the band edges", "method": {"name": "r²SCAN with spin–orbit coupling", "program": "dft", "known_error": "In our tests on 11 semiconductors with no atom heavier than tellurium, r²SCAN's split-off energies were typically 5% under the measured ones (in Carrier and Wei, arXiv:cond-mat/0403409), while its gaps are usually too narrow, and its spin splittings have had only one test against measurement (Sakano et al., arXiv:1205.3005)."}, "notes": ["The bands, and so the gap, were made self-consistent with spin–orbit coupling, with no atom moved.", "Coordinates of k are in the reciprocal axes of the conventional cell."], "caution": "The crystal's structure or ground state is in some doubt; see the notes after the results.", "values": {"r²SCAN_gap_without_the_coupling_eV": 0.94, "r²SCAN_gap_with_the_coupling_eV": 0.93, "valence_top_at": "near k = (0.23, 0.04, 0.1)", "conduction_bottom_at": "near k = (0.08, 0, 0)", "valence_spin_splitting_meV": 34, "conduction_spin_splitting_meV": 16, "conduction_spin_splitting_coefficient_α_eV_Å": 0.11}, "structure": {"cell": {"a": 7.353, "c": 6.601}, "sites": [["Ta", "3d", 0.1307, 0.8693, 0], ["Se", "1a", 0, 0, 0.2862], ["I", "3d", 0.5024, 0.4976, 0.2384], ["Br", "1b", "1/3", "2/3", 0.7975], ["Br", "3d", 0.8335, 0.1665, 0.7453]], "relaxed_in": "r²SCAN+rVV10", "starting_structure": "a calculated one, made by putting other elements into a structure from the Materials Project or the Crystallography Open Database and relaxing it with the learned potential PET-OMat"}, "ground_state": {"method": "r²SCAN+rVV10", "program": "dft", "energy_above_hull_meV_per_atom": 17, "magnetic_order": "none"}, "notes_on_the_results": {"notes": ["Without the coupling, neither edge is a threefold level that lies clear of the other bands, so no split-off energy is given.", "Spins at the valence edge: the band's two branches lie 34 meV apart. The edge is a valley away from the k-points at which time reversal makes them meet, so it has no linear coefficient. Of such points the band comes nearest to the edge at Γ, 2.2 meV lower, near which its branches part by 2αk, with α of 0.12 eV Å along [0 0 1] and next to nothing across it.", "Spins at the conduction edge: the band's two branches lie 16 meV apart. The edge lies 0.082 Å⁻¹ from Γ, where time reversal makes them meet, and 5.2 meV lower than the band there. Near Γ they part by 2αk, with a linear coefficient α of 0.11 eV Å across [0 0 1] and next to nothing along it. The spins circle round the point at right angles to k, in Rashba's pattern. Their component along any one axis makes up at most 50% of their squared length, with each direction of k weighted by its splitting squared. Rashba's pattern makes up 100% of the spins' squared length, with the same weights.", "The remaining notes are on the crystal's structure and ground state.", "At its size, the gap in r²SCAN+rVV10 is typically 20 to 40% too narrow, by our tests, and can be under half the real one."]}, "run_times": {"this_property": ["r²SCAN single point, 2 runs (11 atoms): 11 s (36 k-points) and 36 s (150 k-points) on 4 vCPUs (Intel Xeon).", "r²SCAN single point with band energies (11 atoms, 5×5×5 k-mesh, bands at 75 k-points): 8 s on 16 vCPUs (AMD EPYC).", "r²SCAN single point with band energies (11 atoms, 5×5×5 k-mesh, bands at 41 k-points): 34 s on 4 vCPUs (Intel Xeon).", "r²SCAN+SOC single point with band energies (11 atoms, 4×4×4 k-mesh, with a search for the band edges over many further k-points): 49 s on 16 vCPUs (AMD EPYC).", "Together these used 21 vCPU-minutes."]}}